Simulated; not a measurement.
{"formula": "ZnP4", "space_group": "P4_12_12", "property": "self-trapping of a carrier as a small polaron", "of": {"carrier": "electron"}, "method": {"name": "r²SCAN supercell at one k-point, searched from several distortions in PBEsol, with the carrier's self-interaction avoided by taking its energy from an orbital of the distorted, neutral cell and its forces from a run with a twentieth of it", "program": "VASP 6.6.1, with our DFT code for the permittivities", "known_error": "In 34 cases in oxides and halides, of which only three were free holes, it agreed with measurement on whether a carrier traps itself."}, "notes": ["A starting distortion around a single atom was calculated for Zn, and for no other element.", "The remaining notes are on the crystal's structure and ground state.", "The gap in r²SCAN is typically 20 to 30% too narrow, by our tests."], "structure": {"cell": {"a": 5.021, "c": 14.531}, "sites": [["Zn", "4a", 0.1969, 0.1969, 0], ["P", "8b", 0.0122, 0.8988, 0.1251], ["P", "8b", 0.0748, 0.6813, 0.799]], "relaxed_in": "r²SCAN", "starting_structure": "a calculated one from the Materials Project"}, "values": {"trapping_energy_eV": 0.0}, "ground_state": {"method": "r²SCAN", "program": "our DFT code", "energy_above_hull_meV_per_atom": 49, "magnetic_order": "none"}, "notes_on_the_results": {"notes": ["The supercell has 80 atoms, and its images lie 10.0 Å apart. In that cell, at one mean-value k-point, away from Γ, VASP relaxed three starting distortions with PBEsol, in which none bound the electron, and then the likeliest of them with r²SCAN. In r²SCAN, at that k-point, the undistorted cell's lowest empty orbital is 86% on P and 14% on Zn, counting only what lies within spheres about the atoms, which would miss much of it if it is s-like.", "No self-trapped electron was found. From the likeliest starting structure it spread too far to count as localised in both functionals, even when the forces that it exerts on the atoms were artificially increased. So the trapping energy is given as 0. A large polaron, wider than the cell, isn't ruled out."]}, "run_times": {"this_property": ["Our DFT code, r²SCAN single point (20 atoms, 32 k-points): 12 s on 4 vCPUs (AMD EPYC).", "Our DFT code, r²SCAN DFPT Γ-point phonons, permittivity and Born charges with their ground state (20 atoms, 72 k-points, further k-points of its own for the field's response): 92 s on 16 vCPUs (AMD EPYC).", "Our DFT code, r²SCAN DFPT Γ-point phonons with their ground state (20 atoms, 256 k-points): 2.6 min on 16 vCPUs (AMD EPYC).", "pydefect, finite-size charge corrections: 5 s on 4 vCPUs (AMD EPYC)."]}}